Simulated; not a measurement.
{"formula": "CaCr4S8", "space_group": "R-3m", "property": "band gap", "method": {"name": "HSE06, without phonons or spin–orbit coupling", "program": "dft", "known_error": "In our tests HSE06 left no gap in two magnets that are measured to have one of about 1 eV or more."}, "notes": ["The calculation keeps the crystal's symmetry, so it could miss a gap that needs orbitals or charges to order, or atoms to pair.", "The remaining notes are on the crystal's structure and ground state.", "Without a U, r²SCAN can turn an insulating sulfide or selenide with moments into a metal, as r²SCAN did GaV₄S₈ in our tests, though most such metals had no gap in HSE06 either.", "r²SCAN can give a metal moments that are too large, or that the real one lacks, and can choose the wrong order."], "caution": "The crystal's structure or ground state is in some doubt; see the notes after the results.", "values": {"band_gap_eV": 0.0}, "structure": {"cell": {"a": 6.843, "c": 19.847}, "sites": [["Ca", "3a", 0, 0, 0], ["Cr", "3b", 0, 0, 0.5], ["Cr", "9d", 0.5, 0, 0.5], ["S", "6c", 0, 0, 0.2338], ["S", "18h", 0.1652, 0.8348, 0.5677]], "relaxed_in": "r²SCAN", "starting_structure": "a calculated one from the Materials Project"}, "ground_state": {"method": "r²SCAN", "program": "dft", "energy_above_hull_meV_per_atom": 61, "band_gap_eV": 0.0, "magnetic_order": "ferromagnetic"}, "notes_on_the_results": {"notes": ["It isn't counted as a half-metal in HSE06: the minority spin has a gap of 2.49 eV, but the Fermi level lies at or beyond its lower edge.", "The remaining notes are on the crystal's structure and ground state.", "Learned potentials relaxed some other structures of this formula and put them higher, and DFT didn't calculate them, so one may still be lower."]}, "run_times": {"this_property": ["HSE06 single point with band energies (13 atoms, 4×4×4 k-mesh, bands at 5 k-points, spin-polarised): 69 s on 16 vCPUs (AMD EPYC).", "HSE06 single point with band energies (13 atoms, 4×4×4 k-mesh, bands at 5 k-points, spin-polarised): 46 s on 32 vCPUs (AMD EPYC).", "PBEsol+U single point, 6 runs (13 atoms, 16 k-points, spin-polarised): 6 to 19 s each on 4 vCPUs, summing to 61 s.", "PBEsol+U search for the lowest filling of the orbitals (13 atoms, 16 k-points, spin-polarised, light settings): 9 s on 4 vCPUs (Intel Xeon Platinum 8488C).", "Together these used 48 vCPU-minutes."]}}